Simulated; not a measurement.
{"property": "hyperfine couplings of a paramagnetic defect, as ESR and ENDOR would see them", "host": "diamond", "formula": "C", "defect": "Be on a site of C", "symbol": "Be_C", "charge": 1, "spin_S": "3/2", "method": "Every coupling is calculated by DFT, and not measured, in the plane-wave PAW program VASP 6.6.1 (a patched build), with the tensors as in Szász, Hornos, Marsman and Gali (Phys. Rev. B 88, 075202). Each is under its method's name: the screened hybrid HSE06; DD-PBE0, an unscreened hybrid with a share of 1/ε∞ = 0.173 of exact exchange (with ε∞ from r²SCAN in our DFT code); the meta-GGA r²SCAN; or the GGA PBEsol. With less exact exchange a trapped carrier tends to spread further. The cell has 216 sites, on r²SCAN's lattice from our DFT code, with the Γ point alone, a cutoff of 400 eV and the PAW files Be_sv and C. The starting structure and the spin came from an earlier search over sites, shapes and spins, in r²SCAN and HSE06 in our DFT code. HSE06 relaxed it at that spin, aiming at forces under 0.05 eV/Å. Each method was then made self-consistent at that one structure and spin, from HSE06's orbitals. The contact term includes VASP's perturbative term for the core's polarisation at C, which VASP finds with a GGA's potential in every method. The calculation is scalar-relativistic, with no spin–orbit coupling, and so has no g shift and no orbital term. It has no vibrations either. Nuclear spins, moments and abundances are from EasySpin's table, after Stone (IAEA INDC(NDS)-0658 and 0650).", "lab_check": "For nuclei other than transition-metal guests' own, the method passed its check against 73 measured couplings of 45 centres: HSE06's median error in a coupling's size was 7%, with 65 within 30%. DD-PBE0's was 7%, r²SCAN's 10% and PBEsol's 19%. HSE06's median error in 16 measured quadrupole couplings' sizes was 8%, and 58 of 71 centres had the point group of their source's model. Signs weren't checked, and many of the measured values were read from abstracts or from others' tables. Another 8 measured centres have no finished calculation.", "known_error": "In tests in HSE06 on a few centres, the largest coupling of the atom with the most spin changed by up to 7% in a cell twice as large (5 centres, in SiC, AlN, Si₃N₄ and HfO₂), by up to 3% with a higher cutoff and finer grids (9 centres), and by under 1% when relaxed further (10). In the first two of those tests, weaker couplings changed by up to 11% and 6%. All of those were at the Γ point. For five more centres in smaller cells of InGaZnO₄, In₂O₃ and ZnO, three of them at a mean-value point, the higher cutoff and finer grids changed none by over 4%. In narrower gaps the spin reaches further, and the errors are larger: for Se⁺ in Si, in PBEsol, 512 sites on a mesh changed the nearest Si's coupling by about 20%, and a weaker one by over a factor of two. Each PAW file was tested on a few small radicals or free ions, against all-electron X2C in PySCF in the same functional, with the coupling's operator by our own code. Each isotope below has VASP's error in a for the worst test with s-like spin, and for the worst with pure p or d spin, whose a comes from polarisation alone, where there was such a test. Those errors are percentages of the all-electron HSE06 value, and a positive one lies on the side away from zero. With p or d spin, much of r²SCAN's and PBEsol's difference from HSE06 in a is this error in the core's treatment, so b and the atoms' spins compare the functionals more fairly. The field gradients weren't tested in that way. Quadrupole couplings of B, Zn, Ga, Ge and In may be somewhat off. Searching 61 defects again, with three times the random moves, found a lower state at 7 of their 183 stable charges (4%).", "definitions": "Couplings are for H = S·A·I, with the state's whole spin S, and include the sign of the isotope's magnetic moment. The isotropic part a is the contact term. The axial part b is half of the dipolar principal value of largest size, so an axial tensor has a + 2b along its axis and a − b across it. At g = 2, 28.0 MHz splits a line by 1 mT. Vzz is the electric field gradient's principal value of largest size, and η is |Vxx − Vyy|/|Vzz|. In the methods other than HSE06, b and Vzz are from the principal values whose axes lie nearest to HSE06's. An atom's spin is the net spin, in electrons, of all the space that is nearer to it than to any other atom, so a vacancy's is shared among its neighbours. The parts by angular momentum are those within its PAW sphere, which misses much of a diffuse orbital and can take in some of a neighbour's. Places are in Å from the defect's middle. They and the axes are in the Cartesian frame of the primitive cell below. A small v is a vacancy.", "notes": ["Another state, with S = 1/2, was relaxed too, and in HSE06 lies 0.17 eV above this one.", "The quadrupole coupling of Be may be somewhat too large, through its PAW file.", "In r²SCAN the a of Be is a little rough. "], "structure_in_HSE06": {"in_words": "One Be lies on a 4-fold site of C, with 4 C at 1.69 to 1.70 Å.", "atoms_as_element_x_y_z_spin": ["Be 0.00 0.00 0.00 0.33", "C 0.98 0.98 0.98 0.29", "C -0.98 0.98 -0.98 0.29", "C -0.98 -0.98 0.98 0.29", "C 0.98 -0.98 -0.98 0.29"]}, "spin_on_all_atoms_by_element": {"HSE06": {"Be": 0.33, "C": 2.67}, "DD-PBE0": {"Be": 0.31, "C": 2.69}, "r²SCAN": {"Be": 0.26, "C": 2.74}, "PBEsol": {"Be": 0.26, "C": 2.74}}, "isotopes": {"⁹Be": {"I": "3/2", "γ/2π_MHz/T": -5.983, "Q_barn": 0.0529, "natural_abundance_percent": 100.0, "tests_on_radicals": {"with s-like spin": {"all_electron_a_in_HSE06_MHz": -180, "VASP's_error_percent": {"HSE06": 0, "r²SCAN": -8, "PBEsol": 1}}, "VASP's_error_in_b_in_HSE06_percent": -4}}, "¹³C": {"I": "1/2", "γ/2π_MHz/T": 10.708, "natural_abundance_percent": 1.07, "tests_on_radicals": {"with s-like spin": {"all_electron_a_in_HSE06_MHz": 288, "VASP's_error_percent": {"HSE06": 1, "r²SCAN": 9, "PBEsol": 5}}, "with pure p spin": {"all_electron_a_in_HSE06_MHz": 83.2, "VASP's_error_percent": {"HSE06": 5, "r²SCAN": 40, "PBEsol": 19}}, "VASP's_error_in_b_in_HSE06_percent": 3}}}, "about_the_shells": "No symmetry was imposed on the runs. The approximate point group has those of the crystal's operations that keep the nearby atoms within 0.07 Å (0.2 Å in a flexible network, if its bonds match), and the main spins and their couplings within 15%, in HSE06 or on a mesh if one was run. Spins and tensors are averaged over it, since the supercell and its k-point often have less symmetry than the defect. Where they split like nuclei by more than that, the group found is too low. A shell is the nuclei of one element that lie about as far from the defect's middle and whose principal values match within about 5% of the largest, by symmetry or by chance. Its values are their mean, and its place, neighbours and axis are those of one of them. Only the defect's own atoms, those with the most spin and the most strongly coupled are given, and none that lies nearly as close to the defect's image in the next cell. The values are for one frozen structure, whose spin can be gathered on fewer atoms than ESR finds. A real centre that hops or tunnels between like distortions shows their average, and one on another of the host's sites may differ.", "approximate_point_group": "Td", "shells": [{"nucleus": "⁹Be", "count": 1, "role": "the defect's own and the one with the most spin in HSE06", "place_Å": "0.00 0.00 0.00", "neighbours": "4 C at 1.69 to 1.70 Å", "spin_on_each_atom": {"HSE06": 0.329, "DD-PBE0": 0.311, "r²SCAN": 0.263, "PBEsol": 0.263}, "spin_in_its_sphere_in_HSE06": {"s": -0.001, "p": 0.291}, "isotropic_a_MHz": {"HSE06": 3.04, "DD-PBE0": 2.28, "r²SCAN": 2.94, "PBEsol": 1.14}, "axial_b_MHz": {"HSE06": 0.0, "DD-PBE0": 0.0, "r²SCAN": 0.0, "PBEsol": 0.0}, "principal_values_in_HSE06_MHz": [3.04, 3.04, 3.04], "quadrupole_coupling_eQVzz/h_MHz": {"HSE06": 0.0, "DD-PBE0": 0.0, "r²SCAN": 0.0, "PBEsol": 0.0}}, {"nucleus": "¹³C", "count": 4, "place_Å": "0.98 -0.98 -0.98", "from_the_nearest_atom_with_the_most_spin_Å": 1.7, "neighbours": "3 C at 1.51 Å and 1 Be at 1.70 Å", "spin_on_each_atom": {"HSE06": 0.292, "DD-PBE0": 0.274, "r²SCAN": 0.247, "PBEsol": 0.225}, "spin_in_its_sphere_in_HSE06": {"s": 0.013, "p": 0.2}, "isotropic_a_MHz": {"HSE06": 16.2, "DD-PBE0": 14.0, "r²SCAN": 17.2, "PBEsol": 9.46}, "core's_part_of_a_in_HSE06_MHz": -14.2, "axial_b_MHz": {"HSE06": 12.0, "DD-PBE0": 11.2, "r²SCAN": 10.2, "PBEsol": 8.79}, "principal_values_in_HSE06_MHz": [40.2, 4.21, 4.21], "axis_of_b_in_HSE06": "-0.58 0.58 0.58"}, {"nucleus": "¹³C", "count": 12, "place_Å": "2.69 0.89 2.68", "from_the_nearest_atom_with_the_most_spin_Å": 3.9, "neighbours": "4 C at 1.53 to 1.55 Å", "spin_on_each_atom": {"HSE06": 0.038, "DD-PBE0": 0.037, "r²SCAN": 0.037, "PBEsol": 0.034}, "spin_in_its_sphere_in_HSE06": {"s": 0.003, "p": 0.028}, "isotropic_a_MHz": {"HSE06": 4.47, "DD-PBE0": 4.1, "r²SCAN": 4.93, "PBEsol": 3.28}, "core's_part_of_a_in_HSE06_MHz": -1.98, "axial_b_MHz": {"HSE06": 1.82, "DD-PBE0": 1.75, "r²SCAN": 1.68, "PBEsol": 1.48}, "principal_values_in_HSE06_MHz": [8.12, 2.73, 2.55], "axis_of_b_in_HSE06": "0.62 0.47 0.62"}, {"nucleus": "¹³C", "count": 12, "place_Å": "1.79 0.00 -1.79", "from_the_nearest_atom_with_the_most_spin_Å": 2.53, "neighbours": "4 C at 1.51 to 1.55 Å", "spin_on_each_atom": {"HSE06": 0.025, "DD-PBE0": 0.026, "r²SCAN": 0.024, "PBEsol": 0.028}, "spin_in_its_sphere_in_HSE06": {"p": 0.017}, "isotropic_a_MHz": {"HSE06": -2.04, "DD-PBE0": -1.76, "r²SCAN": -1.17, "PBEsol": -1.1}, "core's_part_of_a_in_HSE06_MHz": -1.3, "axial_b_MHz": {"HSE06": 1.3, "DD-PBE0": 1.24, "r²SCAN": 1.15, "PBEsol": 1.05}, "principal_values_in_HSE06_MHz": [-3.76, -2.92, 0.56], "axis_of_b_in_HSE06": "-0.71 -0.06 0.71"}, {"nucleus": "¹³C", "count": 12, "place_Å": "3.57 0.00 -3.57", "from_the_nearest_atom_with_the_most_spin_Å": 5.05, "neighbours": "4 C at 1.53 to 1.54 Å", "spin_on_each_atom": {"HSE06": 0.009, "DD-PBE0": 0.01, "r²SCAN": 0.01, "PBEsol": 0.011}, "spin_in_its_sphere_in_HSE06": {"p": 0.007}, "isotropic_a_MHz": {"HSE06": 0.54, "DD-PBE0": 0.49, "r²SCAN": 0.66, "PBEsol": 0.39}, "core's_part_of_a_in_HSE06_MHz": -0.48, "axial_b_MHz": {"HSE06": 0.55, "DD-PBE0": 0.54, "r²SCAN": 0.56, "PBEsol": 0.5}, "principal_values_in_HSE06_MHz": [1.64, -0.07, 0.05], "axis_of_b_in_HSE06": "0.70 0.16 -0.70"}, {"nucleus": "¹³C", "count": 12, "place_Å": "-3.56 1.78 -1.78", "from_the_nearest_atom_with_the_most_spin_Å": 4.36, "neighbours": "4 C at 1.54 Å", "spin_on_each_atom": {"HSE06": 0.001, "DD-PBE0": 0.002, "r²SCAN": 0.002, "PBEsol": 0.004}, "spin_in_its_sphere_in_HSE06": {"p": 0.001}, "isotropic_a_MHz": {"HSE06": -1.22, "DD-PBE0": -1.11, "r²SCAN": -1.12, "PBEsol": -0.85}, "core's_part_of_a_in_HSE06_MHz": -0.09, "axial_b_MHz": {"HSE06": 0.23, "DD-PBE0": 0.23, "r²SCAN": 0.23, "PBEsol": 0.22}, "principal_values_in_HSE06_MHz": [-1.46, -1.45, -0.76], "axis_of_b_in_HSE06": "0.69 -0.51 0.51"}], "zero_field_splitting": {"about": "It's for H = D(Sz² − S(S+1)/3) + E(Sx² − Sy²), and has only the electrons' magnetic dipole interaction, in one spin-polarised determinant. That leaves out spin–orbit coupling, which matters beside heavier atoms, or where two spins share one atom or a diatomic. It isn't corrected for spin contamination, which can change it by tens of per cent. A D or an E under about 150 MHz can be wholly the supercell's, and where E is near D/3, D's sign means little. Unless symmetry makes it zero, a small E beside a large D is rough, and is given only as a bound. It missed its check against 8 measured centres in diamond, SiC and h-BN: HSE06's median error in D's size was 42%, with 6 too large, and PBEsol's was 23%.", "D_MHz": {"HSE06": 0, "DD-PBE0": 0, "r²SCAN": 0, "PBEsol": 0}, "size_of_E_MHz": {"HSE06": 0, "DD-PBE0": 0, "r²SCAN": 0, "PBEsol": 0}}, "agreement_between_methods": {"about": "Each is against HSE06. The overlap is 1 − Σ|s − s′|/Σ(|s| + |s′|) over all atoms, and is 1 where their spins are the same. The counts and the mean are over the shells above that have a principal value of 5 MHz or more in HSE06, and the mean is of the changes' sizes, in the principal value whose axis lies nearest to that of HSE06's largest.", "DD-PBE0": {"overlap_of_the_atoms'_spins": 0.97, "shells_with_the_same_sign_of_a": "2 of 2", "same_strongest_shell": true, "mean_change_in_the_largest_principal_value_percent": 8}, "r²SCAN": {"overlap_of_the_atoms'_spins": 0.91, "shells_with_the_same_sign_of_a": "2 of 2", "same_strongest_shell": true, "mean_change_in_the_largest_principal_value_percent": 4}, "PBEsol": {"overlap_of_the_atoms'_spins": 0.87, "shells_with_the_same_sign_of_a": "2 of 2", "same_strongest_shell": true, "mean_change_in_the_largest_principal_value_percent": 28}}, "host_crystal": {"space_group": "Fd-3m", "primitive_cell_Å": ["0.0000 1.7799 -1.7799", "-1.7799 -1.7799 0.0000", "0.0000 1.7799 1.7799"], "supercell_matrix": [[-3, 0, 3], [-3, 0, -3], [-3, -6, -3]], "nearest_image_Å": 10.7}, "run_times": ["a rough start in PBEsol or PBEsol+U, an HSE06 relaxation, and the couplings in HSE06 and then in the three other methods, in VASP (216 atoms): 5,913 s on 16 vCPUs (AMD EPYC).", "a rough start in PBEsol or PBEsol+U and an HSE06 relaxation of the other state, in VASP (216 atoms): 5,990 s on 16 vCPUs (Intel Xeon)."]}